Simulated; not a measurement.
{"formula": "YSc3O6", "space_group": "P2_1/m", "property": "point defect", "of": {"defect": "interstitial Sc"}, "method": {"name": "DD-RSH-CAM supercell at one k-point, with the atoms held where r²SCAN left them after a search in PBEsol, and corrected for its size", "program": "VASP 6.6.1, with our DFT code for the band gap and the permittivities, and pydefect 0.10.1 for the correction", "known_error": "This sort of defect wasn't checked systematically, but donors' levels deeper than 0.1 eV were 0.4 eV from measured ones on average, and anion vacancies' 0.2 eV."}, "notes": ["Charges from +3 to +1 were calculated, in a supercell of 80 atoms whose images lie 10.2 Å apart. There, at one mean-value k-point, away from Γ, VASP relaxed seven defect structures with PBEsol, and then, with r²SCAN, the best at each charge that the defect held. A relaxation stops, often at its first step in the second functional, once it is predicted to gain under 4 meV more in the first or 8 meV in the second, and that gain is counted. One that runs out of steps may have up to 50 meV left. The size correction (after Kumagai and Oba) uses a static permittivity of 18 to 22 by axis.", "Where Sc has a partly filled d or f shell, its levels are less sure, since its structures and spins are r²SCAN's, and a hybrid too can misplace such a shell.", "Each charge's spin was chosen in PBEsol, at a k-point that splits degenerate levels, so a higher one may be the true one. Only its likeliest places were calculated, so a lower one may have been missed. Only the nearest neighbours are listed, so longer bonds may be left out.", "In our tests on nine oxides of Zn, Cd or main-group metals, DD-RSH-CAM's gap was always wider than the measured one, by 0.7 eV on average. So this gap may be too wide, and levels may lie nearer one edge or both than is given.", "The remaining notes are on the crystal's structure and ground state.", "The gap in r²SCAN is typically 20 to 30% too narrow, by our tests."], "caution": "Some of these results are doubtful; see the notes after them.", "structure": {"cell": {"a": 8.65, "b": 3.183, "c": 8.791, "beta": 108.04}, "sites": [["Y", "2e", 0.0567, 0.25, 0.1948], ["Sc", "2e", 0.1676, 0.25, 0.5907], ["Sc", "2e", 0.4519, 0.25, 0.3308], ["Sc", "2e", 0.677, 0.25, 0.0091], ["O", "2e", 0.1179, 0.25, 0.9559], ["O", "2e", 0.3975, 0.25, 0.5584], ["O", "2e", 0.465, 0.25, 0.102], ["O", "2e", 0.7219, 0.25, 0.7703], ["O", "2e", 0.7949, 0.25, 0.2573], ["O", "2e", 0.9243, 0.25, 0.5924]], "relaxed_in": "r²SCAN", "starting_structure": "a calculated one from the Alexandria database"}, "values": {"host_band_gap_eV": 5.42, "stable_charges": null, "transition_levels": [{"charges": "+3/+2", "above_valence_band_eV": 4.71, "below_conduction_band_eV": 0.71}, {"charges": "+2/+1", "above_valence_band_eV": null, "below_conduction_band_eV": null}, {"charges": "+1/0", "above_valence_band_eV": null, "below_conduction_band_eV": null}]}, "ground_state": {"method": "r²SCAN", "program": "our DFT code", "energy_above_hull_meV_per_atom": 42, "magnetic_order": "none"}, "notes_on_the_results": {"notes": ["VASP then ran DD-RSH-CAM on three of the defect's structures and on the perfect cell, with the atoms held. Those are the states that were stable in r²SCAN or might become so, and the hybrid hasn't tested any other charge. The valence-band top is the perfect cell's highest level, moved by r²SCAN's step from its k-point to the true top, and the gap of 5.4 eV is DD-RSH-CAM's by our DFT code. DD-RSH-CAM's share of exact exchange falls from 100% at short range to 22% at long range, which is the inverse of the crystal's electronic permittivity, and is half way between at 0.3 Å.", "As the Fermi level rises through the gap, the defect's charge seems to go from +3 to +2, then +1, then 0. (+3/+2) lies 4.71 eV above the valence-band top and 0.71 eV below the conduction-band bottom. (+2/+1) isn't settled: at a charge of +1, a further electron may well be held like the one before it, but this method can't show by how much. (+1/0) isn't settled: at a charge of +1, a further electron may well be held like the one before it, but this method can't show by how much. It isn't known whether the defect can turn negative.", "Counting from the valence-band top, the study from r²SCAN's energies, in HSE06's gap of 4.3 eV, has (+3/+2) at 3.31 eV; (+2/+1) not settled; (+1/0) not settled. That puts (+3/+2) 0.96 eV below HSE06's conduction-band bottom. That study's energy at a charge of +2 isn't plain r²SCAN's, whose self-interaction tends to spread a carrier. The trapped electron's energy is taken from its orbital, as calculated in the same structure without that carrier. Not all of that study's levels are settled.", "At a charge of +3, it has 6 O at 2.00 to 2.18 Å. At a charge of +2, with one unpaired electron and 58% of the atoms' spin on two Sc, it has 6 O at 2.03 to 2.22 Å.", "With self-interaction taken out, the study in r²SCAN traps an electron 0.96 eV from the conduction-band bottom, at a charge of +2. Methods can differ by half an eV or more on such a carrier, even on one structure."]}, "run_times": {"this_property": ["Our DFT code, r²SCAN DFPT permittivity and Born charges with their ground state (20 atoms, 48 k-points, further k-points of its own for the field's response): 3 s on one H100 GPU.", "Our DFT code, RPA@r²SCAN dielectric matrix at one q-point with its ground state (20 atoms, 3 k-points, 960 empty bands, 150 eV screening cutoff): 13 s on 16 vCPUs (AMD EPYC).", "Our DFT code, DD-RSH-CAM single point (20 atoms, 30 k-points): 44 s on 16 vCPUs (AMD EPYC).", "Our DFT code, r²SCAN single point (20 atoms, 48 k-points): 11 s on 4 vCPUs (Intel Xeon 6975P-C).", "Our DFT code, HSE06 single point (20 atoms, 30 k-points): 38 s on 16 vCPUs (Intel Xeon).", "Our DFT code, r²SCAN single point with band energies (20 atoms, 84 k-points, bands at 4 k-points): 5 s on 16 vCPUs (AMD EPYC).", "Our DFT code, r²SCAN DFPT Γ-point phonons, permittivity and Born charges with their ground state (20 atoms, 48 k-points, further k-points of its own for the field's response): 5 s on one H100 GPU.", "pydefect, finite-size charge corrections, 19 runs: 2 to 8 s each on 4 vCPUs, summing to 61 s.", "Its runs, timed or not, include those on the perfect crystal, and the semilocal search for the defect's structures."]}}